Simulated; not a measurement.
{"formula": "VBO3", "space_group": "R-3c", "property": "a U for most anions' p and metals' d shells, and the gap", "method": {"name": "ACBN0, starting from the crystal as relaxed in r²SCAN+U (U = 1 eV on V)", "program": "Octopus 16.4; Quantum ESPRESSO 7.5", "run_in": "PBEsol+U by ACBN0", "as_run": ["Octopus calculated a U, less its J, for each shell below, from its own orbitals and occupations by ACBN0, self-consistently in PBEsol, starting from the ground state's magnetic order, without spin–orbit coupling and with no atom moved."], "by_quantity": ["band gap: PBEsol with ACBN0's U's"], "in_general": "ACBN0 gives most anions' p shells and most metals' filled or filling d shells a U, from their Hartree–Fock energy, self-consistently in PBEsol without spin–orbit coupling. Its orbitals aren't orthogonalised, which can change gaps by 1 eV. A magnet starts from its ground state's order, and its orbitals' states aren't searched. On 67 crystals, four magnetic, our tests missed measured gaps by 0.5 eV on average, and by up to 2.4. Octopus calculates the U's and the bands, and Quantum ESPRESSO checks the gap with the same U's. Our own scripts read the gaps from them.", "caveats": ["These electrons may settle in several states, and Octopus can't search for the lowest, so the gap may be that of a higher one."]}, "notes": ["Octopus calculated a U, less its J, for each shell below, from its own orbitals and occupations by ACBN0, self-consistently in PBEsol, starting from the ground state's magnetic order, without spin–orbit coupling and with no atom moved.", "Hubbard U: V 3d 1.21 and O 2p 8.50 eV. No other shell gets one. A state counts towards a U by its share on that shell, so the U is smaller, often by half, where the shell's band mixes with another.", "The band edges were sought on the k-mesh, and at the ground state's own edges and nearest valleys.", "These electrons may settle in several states, and Octopus can't search for the lowest, so the gap may be that of a higher one."], "values": {"band_gap_by_ACBN0_in_eV": 0.46, "mean_U_of_the_most_electronegative_anion's_p_shell_by_ACBN0_in_eV": 8.5}, "structure": {"cell": {"a": 4.628, "c": 14.55}, "sites": [["V", "6b", 0, 0, 0], ["B", "6a", 0, 0, 0.25], ["O", "18e", 0.2976, 0, 0.25]], "relaxed_in": "r²SCAN+U (U = 1 eV on V)", "starting_structure": "a measured one from the Crystallography Open Database"}, "notes_on_the_results": {"notes": ["Band gap: those U's give 0.46 eV (Quantum ESPRESSO, which checks it, gives 0.45 eV). In plain PBEsol, on the same structure, there is no gap.", "Moments in those shells, with the ground state's in atomic spheres after them: V 3d 1.91 (1.61) μB."]}, "run_times": {"this_calculation": ["Octopus, PBEsol ACBN0 self-consistent DFT+U ground state with a second run without U (10 atoms, 4×4×4 k-mesh, 28×34×28 real-space grid, spin-polarised): 21 min on 16 vCPUs (AMD EPYC)."]}}